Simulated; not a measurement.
{"material": "amorphous Ge₂₂Sb₁₄Sn₅Se₅₉", "nominal_atomic_percent": {"Ge": 22.0, "Sb": 14.0, "Se": 59.0, "Sn": 5.0}, "how_its_cells_were_made": "A learned potential (a NEP) cooled 6 melts of about 100 atoms (starting temperature 1200 K) at 0.7 K/ps, under 0.3 GPa, and another, PET-MAD, annealed them. VASP, in r²SCAN+rVV10 without spin, then relaxed each glass's atoms and volume at 0 K. The melts were cooled under a load, which was chosen to bring six trial glasses near their measured densities. So fast a quench leaves more disorder than a real glass has, and the composition may really crystallise or unmix.", "cell": "Number 6 of 6. One cell's values scatter about the glass's.", "atoms_in_the_cell": {"Ge": 22, "Sb": 14, "Se": 59, "Sn": 5}, "structure": {"method": "A learned potential's quench, last relaxed in r²SCAN+rVV10 by our DFT code.", "cubic_cell_side_angstrom": 14.279, "positions_angstrom": {"Ge": [[5.67, 10.34, 6.8], [7.34, 3.22, 9.35], [7.04, 10.86, 10.95], [0.63, 2.54, 10.75], [2.08, 1.93, 14.03], [10.71, 7.53, 4.39], [5.6, 2.46, 2.47], [3.13, 8.75, 13.76], [3.64, 4.07, 12.06], [11.94, 5.87, 7.37], [11.35, 10.73, 7.76], [6.26, 13.62, 9.3], [11.64, 6.97, 0.87], [12.87, 1.01, 10.71], [11.52, 0.19, 4.73], [4.74, 8.09, 10.54], [8.4, 10.78, 13.75], [13.15, 2.29, 7.46], [9.01, 1.68, 2.42], [3.16, 11.69, 5.21], [3.69, 3.15, 3.92], [7.69, 5.73, 3.86]], "Sb": [[3.77, 0.43, 7.05], [5.56, 0.3, 0.87], [13.47, 9.26, 9.92], [8.74, 3.87, 7.01], [1.38, 5.67, 3.92], [13.89, 4.55, 13.83], [8.23, 1.81, 12.49], [6.57, 4.77, 1.52], [2.11, 12.11, 13.5], [9.24, 12.05, 4.44], [9.13, 9.15, 2.53], [13.79, 13.15, 9.25], [11.16, 5.92, 11.16], [2.19, 8.47, 6.88]], "Se": [[1.33, 3.06, 3.59], [10.74, 11.01, 14.13], [8.07, 4.2, 11.45], [4.09, 2.85, 6.21], [3.41, 11.33, 7.54], [7.1, 10.29, 1.33], [9.28, 7.26, 0.74], [12.46, 8.51, 2.45], [5.64, 1.58, 12.91], [11.23, 0.31, 12.29], [6.26, 14.02, 6.86], [13.7, 10.34, 7.5], [7.31, 1.78, 4.06], [12.35, 4.88, 1.67], [8.18, 0.98, 9.83], [8.18, 9.1, 12.05], [2.7, 13.96, 4.77], [13.38, 11.63, 11.33], [2.92, 0.13, 1.07], [9.47, 14.22, 5.87], [14.04, 1.92, 14.26], [4.1, 10.78, 0.34], [12.67, 7.43, 5.75], [1.79, 10.02, 4.25], [9.65, 6.11, 7.93], [8.88, 13.87, 1.35], [11.47, 2.15, 9.09], [6.53, 7.13, 9.44], [4.62, 8.09, 6.05], [4.71, 10.48, 10.64], [1.29, 4.75, 11.22], [12.58, 7.44, 12.9], [5.02, 3.09, 9.36], [0.39, 11.94, 1.1], [7.32, 8.1, 4.14], [11.31, 1.94, 3.14], [10.88, 9.23, 9.56], [1.6, 9.69, 12.23], [3.01, 3.98, 0.3], [12.5, 3.99, 6.01], [9.69, 10.13, 6.2], [2.63, 1.47, 11.68], [4.01, 5.53, 3.63], [5.36, 11.31, 4.35], [7.97, 11.76, 9.01], [1.06, 2.34, 8.37], [11.8, 3.79, 12.39], [8.75, 3.48, 0.81], [11.27, 13.0, 8.51], [7.34, 12.59, 12.61], [1.53, 5.91, 6.52], [1.8, 7.77, 1.13], [9.98, 5.18, 4.09], [4.62, 7.17, 12.77], [6.69, 4.97, 5.93], [11.76, 12.29, 3.74], [13.18, 5.98, 9.39], [13.51, 0.43, 5.98], [2.71, 7.41, 9.48]], "Sn": [[4.58, 5.63, 8.03], [4.25, 8.95, 3.31], [14.08, 9.44, 0.29], [11.58, 13.49, 0.85], [10.54, 12.07, 11.27]]}}, "density": {"method": "The volume that VASP's r²SCAN+rVV10 gave after the learned potential's quench.", "known_error": "It was about 4% under the measured density in 32 chalcogenide glasses and films.", "g_per_cm3": 4.88}, "thermal_conductivity": {"method": "Calculated by the harmonic theory of Allen and Feldman, in r²SCAN+rVV10 without spin, by our plane-wave PAW DFT code. That relaxed the cell's atoms again at its volume, to 0.003 eV/Å, and found its force constants by perturbation theory, at 300 eV and Γ. They were interpolated to 4×4×4 wavevectors, with the long-ranged forces of the Born charges. A mode's diffusivity sums its couplings to the others by the heat flux, and we gave that sum's delta function a Gaussian's standard deviation of 0.37 meV, which is four spacings of the lower half of the modes. The modes have Bose–Einstein statistics, and the structure is frozen at every temperature. Anharmonicity, the long free paths of sound waves, any electrons' heat and a film's interfaces are left out.", "known_error": "It usually reads low, and it failed its check on changes. For about 35 chalcogenide glasses and films at room temperature, it gave a median of about 0.75 of the measured value, and 0.6 to 1.15 for eight in ten. Most bulk selenides read about 0.7, as did Ge₂Sb₂Te₅, the best-measured film, while one laboratory's films and two Te-rich glasses mostly read high. It followed the changes among bulk Ge–Ga–Se glasses, but among like tellurides it did worse than assuming none. Other temperatures are unchecked, and many such glasses soften or crystallise below 600 K.", "at_300_k_w_per_m_k": 0.153, "along_x_y_and_z_at_300_k_w_per_m_k": [0.138, 0.148, 0.174], "by_temperature_w_per_m_k": {"100 K": 0.138, "150 K": 0.147, "200 K": 0.151, "250 K": 0.152, "300 K": 0.153, "400 K": 0.155, "500 K": 0.155, "600 K": 0.155}}, "dielectric_response": {"method": "Perturbation theory in r²SCAN+rVV10 by our DFT code, on one shifted k-point, with the ions' part from the harmonic modes at Γ. One soft mode can dominate that part in a cell.", "known_error": "These weren't checked against measurements, and defect levels in a quenched cell's gap can inflate them. In 99 chalcogenide cells the electronic constant was a median 6% above that of a method in VASP, and the static one 9%.", "electronic_dielectric_constant": 9.2, "static_dielectric_constant": 17.7, "mean_born_charges_e": {"Ge": 2.29, "Sb": 2.65, "Se": -1.76, "Sn": 3.26}}, "run_times": ["r²SCAN+rVV10 relaxation, perturbation theory with a field and Allen–Feldman sums in our DFT code (100 atoms): 924 s on 16 vCPUs (AMD EPYC)."]}